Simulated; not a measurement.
{"formula": "CsHoCdTe3", "space_group": "Cmcm", "property": "point defect", "of": {"defect": "Mn on Ho's site"}, "method": {"name": "r²SCAN+rVV10 supercell at one k-point, searched from several starting structures in PBEsol, corrected for its size, and set against HSE06's band edges", "program": "VASP 6.6.1, with our DFT code for the band edges and the permittivity, and pydefect 0.10.1 for the correction", "known_error": "Twenty-nine levels of Ti to Cu, nearly all in tetrahedral semiconductors, were 0.2 eV from measured ones on average, but both in gaps of over 3.5 eV were 0.8 too high; formation energies were 0.5 eV off for Schottky and Frenkel pairs, nearly all in halides, and a like calculation of neutral oxygen vacancies was 0.8 eV off."}, "notes": ["Charges from +4 to −2 were calculated, in a supercell of 48 atoms whose images lie 10.7 Å apart. There, at one mean-value k-point, away from Γ, VASP relaxed 42 defect structures with PBEsol, and then, with r²SCAN+rVV10, the best at each charge that the defect held. A relaxation stops, often at its first step in the second functional, once it is predicted to gain under 4 meV more in the first or 8 meV in the second, and that gain is counted. One that runs out of steps may have up to 50 meV left. The size correction (after Kumagai and Oba) uses a static permittivity of 7.3 to 14.3 by axis.", "Where Mn has a partly filled d or f shell, its levels are less sure, since r²SCAN misplaces such a shell.", "Only the nearest neighbours are listed, so longer bonds may be left out.", "The remaining notes are on the crystal's structure and ground state.", "Ho is calculated as trivalent, with its 4f electrons held in the core, so their moment and levels are left out. Its PAW file is pslibrary's, regenerated with an added f projector that was set by agreement with VASP.", "The gap in r²SCAN+rVV10 is typically 20 to 30% too narrow, by our tests.", "With spin–orbit coupling a gap in r²SCAN+rVV10 is usually too narrow, so it needn't be nearer the real one than the gap without.", "The ground state's values with spin–orbit coupling are our DFT code's without it, plus the changes that VASP finds in r²SCAN, since our DFT code can't add it with our PAW files that hold 4f electrons in the core."], "caution": "Some of these results are doubtful; see the notes after them.", "structure": {"cell": {"a": 4.476, "b": 16.729, "c": 11.731}, "sites": [["Cs", "4c", 0, 0.2512, 0.25], ["Ho", "4a", 0, 0, 0], ["Cd", "4c", 0, 0.5414, 0.25], ["Te", "4c", 0, 0.936, 0.25], ["Te", "8f", 0, 0.3758, 0.5442]], "relaxed_in": "r²SCAN+rVV10", "starting_structure": "a measured one from the Crystallography Open Database"}, "values": {"host_band_gap_eV": 2.19, "stable_charges": [0, -1], "transition_levels": [{"charges": "0/-1", "above_valence_band_eV": 0.58, "below_conduction_band_eV": 1.61}], "formation_energy_with_fermi_level_at_valence_band_top_eV": {"+1": 0.89, "0": 0.74, "-1": 1.32}, "formation_energy_with_fermi_level_in_mid_gap_eV": 0.23, "growth_for_these_energies": {"favours_the_defect": "most", "chemical_potentials_from_elements_at_0_K_eV": {"Mn": -1.26, "Ho": -4.34}, "in_equilibrium_with": ["solid CdTe from the Materials Project", "solid Cs₂Te₅ from the Materials Project", "solid Cs₂Cd₃Te₄ from the Materials Project", "solid Cs₂Mn₃Te₄ from the Materials Project"]}, "unpaired_electrons_outside_4f_shells": {"0": 4, "-1": 5}, "capture_of_a_carrier": {"charge_before": 0, "captures": "electron", "zero_phonon_line_eV": 1.61, "relaxation_energy_eV": 0.46, "mean_phonon_energy_meV": 13, "huang_rhys_factor": null, "classical_barrier_to_nonradiative_capture_eV": null, "emission_peak_if_radiative_eV": 1.16, "emission_width_at_300_K_eV": 0.37}}, "ground_state": {"method": "r²SCAN+rVV10", "program": "our DFT code", "energy_above_hull_meV_per_atom": 0, "magnetic_order_without_4f_moments": "none"}, "notes_on_the_results": {"notes": ["Aligned by the mean electrostatic potential, HSE06's valence-band top lies 0.21 eV below r²SCAN+rVV10's, and its conduction-band bottom 0.15 eV above r²SCAN+rVV10's, whose gap is 1.83 eV with the supercell's settings. These values leave out spin–orbit coupling, which narrows the ground state's gap by 0.25 eV. The 4f electrons of Ho are held in the core, so any band edge, level or trapping that they would bring is left out. Unless it is said below, a deep level stays put while those edges move, so its depth changes by that edge's shift.", "No positive state was found to be stable in the gap (though the crossing (+1/0) lies only 0.15 eV inside the valence band).", "At a charge of 0, with four unpaired electrons and 90% of the atoms' spin on one Mn, it has 6 Te at 2.81 to 3.22 Å and 4 Cd at 3.73 Å, where Ho had 6 Te at 3.11 Å and 4 Cd at 3.75 Å. At a charge of −1, with five unpaired electrons and 97% of the atoms' spin on one Mn, it has 6 Te at 2.98 to 3.15 Å and 4 Cd at 3.72 Å, where Ho had 6 Te at 3.11 Å and 4 Cd at 3.75 Å.", "At a charge of 0 the defect can capture an electron from the conduction-band bottom, which frees 1.61 eV. The atoms then move, by 5.0 amu^½ Å in mass-weighted distance, and give 0.46 eV to phonons, so the emission peaks at 1.16 eV. Of that relaxation, 0.13 eV is the correction for the cell's size, mostly for the ions' polarisation beyond it. The motion and its forces are only those within the cell. By the forces that set off that motion, the phonons' mean energy is 13 meV. That makes the band 0.18 eV wide at half its height in the cold, and 0.37 eV at 300 K. The classical barrier to capture and the Huang–Rhys factor are too sensitive to the small forces that were left on the initial structure to be given. Any error in HSE06's gap passes into these energies. Stiff modes rule the phonons' mean energy, so a Huang–Rhys factor made from it would be a lower bound. This isn't the light of a transition within Mn's own d or f shells, which wasn't calculated. In our tests in GaN, this method's emission peaks were 0.15 to 0.9 eV too low.", "With the Fermi level at the valence-band top, the formation energy is 5.51 eV at a charge of +4, 3.90 eV at +2 and 6.93 eV at −2. By these runs those charges are never stable, and in a larger cell the defect may not keep them.", "Elemental Mn is taken as antiferromagnetic, body-centred cubic δ-Mn. That came out below α-Mn, the real form at room temperature, in the collinear magnetic orders that we calculated. With the Fermi level less than 0.87 eV below the conduction-band bottom its energy is below zero, so it would form until it had pushed the Fermi level back.", "The remaining notes are on the crystal's structure and ground state.", "The ground state's band edges weren't searched for again with spin–orbit coupling, so its gap with that may be too wide."]}, "run_times": {"this_property": ["Our DFT code, r²SCAN single point, 2 runs (12 atoms): 14 s (24 k-points) and 29 s (120 k-points) on 4 vCPUs (Intel Xeon).", "Our DFT code, r²SCAN single point with band energies (12 atoms, 24 k-points, bands at 48 k-points): 6 s on 16 vCPUs (AMD EPYC).", "Our DFT code, r²SCAN single point with band energies, 2 runs (12 atoms): 20 s (24 k-points, bands at 8 k-points) and 31 s (81 k-points, bands at 4 k-points) on 4 vCPUs (Intel Xeon).", "Our DFT code, HSE06 single point with band energies (12 atoms, 24 k-points, bands at 1 k-point): 2.5 min on 16 vCPUs (AMD EPYC).", "Our DFT code, r²SCAN DFPT Γ-point phonons, permittivity and Born charges with their ground state (12 atoms, 48 k-points, 256-point k-mesh for the field's response in a reduced basis): 9.7 min on 16 vCPUs (AMD EPYC).", "pydefect, finite-size charge corrections, 45 runs: 2 to 4 s each on 4 vCPUs, summing to 1.9 min.", "Its runs, timed or not, include those on the perfect crystal, and any on an element, but not those behind its hull of competing phases."]}}